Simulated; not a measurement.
{"formula": "Cu3SbSe4", "space_group": "I-42m", "property": "phonon-limited electrical resistivity", "method": {"name": "Harmonic phonons and their coupling to the electrons by linear response in PBEsol, with spin–orbit coupling, and then the Boltzmann equation, whose result our own script scales to the converged plasma energy", "program": "dft", "known_error": "In our tests on 16 heavy metals it gave 0.6 to 1.3 times the measured resistivities, and typically 0.85 times."}, "notes": ["The mesh of phonons stands for a supercell 16 Å wide. The electrons' smearing of 0.4 eV, with which the phonons were calculated, can hide a weak charge-density wave. For the sums over the Fermi surface, the phonons and their coupling were interpolated onto a much denser mesh.", "The resistivity that is given without an axis is the inverse of the conductivity's mean over directions, the mean free path is a mean too, and the plasma energy a root mean square.", "In our tests on 19 superconductors, which were without spin–orbit coupling, λ in PBEsol missed the value inferred from experiment by a factor of 1.4 on average.", "It's in PBEsol since the DFT code's linear response in r²SCAN doesn't take spin–orbit coupling.", "The remaining notes are on the crystal's structure and ground state.", "r²SCAN puts Cu's and Ag's filled d levels too high, so such a compound's gap is typically 0.6 to 1.1 eV too narrow, and can close."], "caution": "Some of these results are doubtful; see the notes after them.", "values": {"resistivity_300K_microohm_cm": 61, "resistivity_by_axis_300K_microohm_cm": {"a": 54, "c": 83}, "resistivity_rise_300K_percent_per_K": 0.35, "resistivity_77K_microohm_cm": 12, "resistivity_of_8nm_wire_along_best_of_three_axes_300K_microohm_cm": null, "current_weighted_mean_free_path_300K_nm": 7.0, "drude_lifetime_300K_fs": 16, "electronic_thermal_conductivity_by_wiedemann_franz_300K_W_per_m_K": 12, "plasma_energy_eV": 2.2, "plasma_energy_by_axis_eV": {"a": 2.4, "c": 1.9}, "root_mean_square_fermi_speed_1e6_m_per_s": 0.37, "states_of_both_spins_at_fermi_level_per_eV_per_atom": 0.3, "electron_phonon_coupling_lambda": 0.27, "transport_electron_phonon_coupling": 0.27, "phonon_energy_below_which_half_of_the_transport_coupling_lies_meV": 8.8, "phonon_energy_below_which_half_of_the_resistivity_at_77K_lies_meV": 7.8}, "structure": {"cell": {"a": 5.665, "c": 11.284}, "sites": [["Cu", "2a", 0, 0, 0], ["Cu", "4d", 0, 0.5, 0.25], ["Sb", "2b", 0, 0, 0.5], ["Se", "8i", 0.2343, 0.2343, 0.1336]], "relaxed_in": "r²SCAN", "starting_structure": "a measured one from the Crystallography Open Database"}, "ground_state": {"method": "r²SCAN", "program": "dft", "energy_above_hull_meV_per_atom": 0, "magnetic_order": "none"}, "notes_on_the_results": {"notes": ["The ground state is a semimetal, whose bands overlap by under 0.5 eV, so the values depend strongly on where the functional puts the bands' edges. Two such crystals that we compared with measurements got only about a third of their measured resistivities.", "The values aren't for the structure given, but for the one to which it relaxes again in PBEsol without spin–orbit coupling, where its volume is 2.2% smaller.", "In μΩ cm, the resistivity is 1207 times the transport coupling, λ_tr, over the square of the plasma energy in eV, times 0.98 for how fully 300 K excites the phonons, and times 0.96 for the rest: the current favours the states that scatter least, and the bands change within kT of the Fermi level. The rise with temperature and the value at 77 K are by Ziman's formula, which at 77 K lay 10 to 80% above the full Boltzmann equation in our tests.", "A square wire 8 nm wide along a, the best of three directions at right angles, would have 89.6 μΩ cm, if its walls scatter every electron diffusely. That isn't converged, so it isn't among the values.", "The mean free path isn't scaled to the converged plasma energy, and its convergence with the mesh for the Fermi surface wasn't checked. With an eighth of the points on the mesh for the Fermi surface, the resistivity comes out 2% higher, and changes by up to 3% along single directions, and the wire's differs by 27%. The full mesh's density of states is within 3% of the converged one. There were 2 runs, in which the phonons' mesh, the k-points and the Fermi surface's mesh stood for supercells of the following widths. At 11, 34 and 89 Å, some phonons came out imaginary between the calculated wavevectors. The run at 16, 32 and 95 Å gave this result. Since another run had very soft or imaginary phonons, the crystal may be nearly unstable, and the result is rougher than usual. At q = (0.5, 0, 0.5) in the reciprocal axes of the cell that is given, where a distortion would double the primitive cell, the phonons are merely interpolated, so an instability there could be missed.", "The remaining notes are on the crystal's structure and ground state.", "Learned potentials relaxed some other structures of this formula and put them higher, and DFT didn't calculate them, so one may still be lower."]}, "run_times": {"this_property": ["PBEsol single point, 2 runs (8 atoms): 6 s (75 k-points) and 23 s (600 k-points) on 4 vCPUs (AMD EPYC).", "PBEsol relaxation (8 atoms, 200 k-points, 5 steps): 19 s on 4 vCPUs (AMD EPYC).", "PBEsol+SOC DFPT electron–phonon coupling with its ground state, Boltzmann resistivity and Eliashberg equations, stopped early after an imaginary phonon (8 atoms, 243 k-points, 9-point q-mesh): 11 h on 60 vCPUs (Intel Xeon).", "PBEsol+SOC DFPT electron–phonon coupling with its ground state, Boltzmann resistivity and Eliashberg equations (8 atoms, 128 k-points, 16-point q-mesh, 3,456-point fine k- and q-mesh): 19 h on 60 vCPUs (Intel Xeon).", "Together these used 1832 vCPU-hours."]}}